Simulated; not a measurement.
{"formula": "FeRh2Al8", "space_group": "Immm", "property": "Bader charges", "method": {"name": "r²SCAN, with Bader's analysis of the density", "program": "our DFT code", "known_error": "In our tests on over 100 crystals, our DFT code's and VASP's mean charges of an element differed by 0.01 e in the median, and by about 0.3 e at most, in perchlorates, where our DFT code's match a calculation with all the electrons."}, "notes": ["Sites are numbered by element in the order of the structure's list, and are given only where an element's atoms differ by 0.05 e or more.", "A Bader charge is not an oxidation state: in a salt it's usually smaller, and in an alloy it also counts how the atoms share the space.", "Our own script averages the atoms' charges, and gives any maximum of the density on a bond between two like atoms of a non-metal or metalloid to those atoms.", "Electrons between the atoms, as in an electride, count as an atom's unless the density has a maximum there.", "The remaining notes are on the crystal's structure and ground state.", "r²SCAN puts the magnetic metals Cr, Fe and Co too low in energy beside many of their compounds, so one that has been made can seem unstable, most of all where that element is among its competing phases.", "r²SCAN can give a metal moments that are too large, or that the real one lacks, and can choose the wrong order."], "structure": {"cell": {"a": 4.033, "b": 7.398, "c": 10.746}, "sites": [["Fe", "2a", 0, 0, 0], ["Rh", "4i", 0, 0, 0.2973], ["Al", "4h", 0, 0.1822, 0.5], ["Al", "4j", 0.5, 0, 0.1358], ["Al", "8l", 0, 0.2789, 0.1579]], "relaxed_in": "r²SCAN", "starting_structure": "a calculated one from the Alexandria database"}, "values": {"mean_charges_e": {"Fe": -1.76, "Rh": -4.34, "Al": 1.3}, "charges_of_unlike_sites_e": {"Al1": 0.98, "Al2": 1.31, "Al3": 1.46}, "mean_basin_volumes_Å3": {"Fe": 19.9, "Rh": 33.1, "Al": 9.3}}, "ground_state": {"method": "r²SCAN", "program": "our DFT code", "energy_above_hull_meV_per_atom": 43, "magnetic_order": "antiferromagnetic"}, "run_times": {"this_property": ["Our DFT code, r²SCAN single point with Bader charges (22 atoms, 300 k-points, spin-polarised): 1.7 min on 16 vCPUs (AMD EPYC)."]}}